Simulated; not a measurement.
{"formula": "Sc2TiS4", "space_group": "C2/m", "property": "relaxed structure and formation energy", "method": {"name": "r²SCAN", "program": "dft", "known_error": "On compounds other than oxides and halides in our tests, it missed measured formation enthalpies by 0.06 eV per atom and volumes by 1.6% on average. Its competing phases and elements may have used any of our builds. Put on one zero, their energies agreed within 0.13 meV per atom in nine of ten, but about one magnetic run in fifty ended in another state."}, "notes": ["A learned potential took the relaxation's first steps, and DFT finished it. No distortion of lower symmetry was looked for, except any that an order of spins or orbitals brings, so the crystal may be unstable against one.", "The hull is built from a list of measured and predicted phases of these elements, in the same method. Most of those were relaxed by a learned potential and then loosely by DFT, which in a few left the potential's cell as it was.", "In our tests the cohesive energies of 22 transition metals missed by 0.4 eV per atom on average, and a compound carries its elements' errors in proportion.", "A label such as S1 counts that element's sites, in the structure's order.", "The formation energy is relative to hcp Sc (ferromagnetic in r²SCAN, unlike the real metal; the moments lower that metal by about 40 meV per Sc atom), ω-Ti (lower in r²SCAN than its usual form) and orthorhombic S₈.", "Our list of phases has no other structure of this formula, so none was compared.", "Its gap is called direct or indirect in the zone of the magnetic cell, which is twice as large as the crystal's primitive cell and folds its bands.", "r²SCAN can choose the wrong magnetic order, or give one to a crystal that really has none."], "caution": "Some of these results are doubtful; see the notes after them.", "values": {"formation_energy_eV_per_atom": -1.985, "energy_above_hull_meV_per_atom": 56, "cohesive_energy_eV_per_atom": 5.49, "band_gap_eV": 0.32, "gap_is_direct": false, "least_direct_gap_eV": 0.46, "density_g_per_cm3": 3.19, "volume_Å3_per_atom": 19.79, "magnetic_order": "antiferromagnetic", "kind_of_order_is_decided_in_this_method": true, "net_moment_μB_per_formula_unit": 0.0, "dimensions_of_bonding": 3, "is_polar": false, "nearest_neighbours_Å": {"Ti–S": 2.51, "Sc–S": 2.53}, "neighbours": {"Sc": "6 S at 2.53 to 2.64 Å and 1 Ti at 3.11 Å [ScS₆ octahedron, angles 85 to 98°]", "Ti": "6 S (2 at 2.51 and 4 at 2.57 Å) and 2 Sc at 3.11 Å [TiS₆ octahedron]", "S1": "1 Ti at 2.51 Å and 3 Sc (2 at 2.53 and 1 at 2.59 Å)", "S2": "2 Ti at 2.57 Å and 3 Sc (1 at 2.62 and 2 at 2.64 Å)"}, "shortest_distances_of_other_pairs_Å": {"Sc–Sc": 3.58, "Ti–Ti": 3.65}, "lowest_mixture_of_other_formulas": [{"formula": "Sc2S3", "space_group": "Fddd", "share_of_atoms": 0.714, "formation_energy_eV_per_atom": -2.197, "structure_is_from": "the Materials Project"}, {"formula": "TiS", "space_group": "P-6m2", "share_of_atoms": 0.286, "formation_energy_eV_per_atom": -1.651, "structure_is_from": "the Materials Project"}], "energy_above_that_mixture_meV_per_atom": 56}, "structure": {"cell": {"a": 13.481, "b": 3.652, "c": 6.449, "beta": 119.24}, "sites": [["Sc", "4i", 0.2645, 0, 0.2524], ["Ti", "2a", 0, 0, 0], ["S", "4i", 0.1206, 0, 0.8025], ["S", "4i", 0.3691, 0, 0.7181]], "relaxed_in": "r²SCAN", "before_relaxation": {"source": "a calculated one from the Alexandria database", "space_group": "C2/m", "cell": {"a": 13.268, "b": 3.625, "c": 6.439, "beta": 118.89}, "sites": [["Sc", "4i", 0.2604, 0, 0.2476], ["Ti", "2a", 0, 0, 0], ["S", "4i", 0.1179, 0, 0.7999], ["S", "4i", 0.3749, 0, 0.7193]]}}, "notes_on_the_results": {"notes": ["Through its 6 S, Sc shares a face with 1 Ti, edges with 6 Sc, and corners with 6 Ti. Through its 6 S, Ti shares faces with 2 Sc, edges with 2 Ti, and corners with 12 Sc.", "Without a U, the gap in r²SCAN of a compound with moments on an open d shell can be several times too narrow."]}, "run_times": {"relaxation_and_ground_state": ["The learned potential PET-MAD, first guess at the structure, which DFT may not use (7 atoms): 14 s on 4 vCPUs (AMD EPYC).", "r²SCAN single point, 5 runs (7 atoms): from 7 s (240 k-points, light settings) to 13 s (288 k-points, spin-polarised, light settings) on 4 vCPUs (AMD EPYC), summing to 52 s.", "r²SCAN single point, 12 runs (spin-polarised): from 6 s (14 atoms, 120 k-points, light settings) to 66 s (28 atoms, 90 k-points, light settings) on 16 vCPUs, summing to 4.4 min.", "r²SCAN relaxation, 3 runs (spin-polarised): from 13 s (14 atoms, 72 k-points, 6 steps) to 17 s (7 atoms, 288 k-points, 7 steps) on 16 vCPUs (AMD EPYC), summing to 44 s.", "r²SCAN single point with band energies, 3 runs (14 atoms, 180 k-points, spin-polarised): from 16 s (bands at 30 k-points) to 28 s (bands at 259 k-points) on 16 vCPUs (AMD EPYC), summing to 67 s.", "Together these used 1.7 vCPU-hours."]}}